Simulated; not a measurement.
{"series": "Guests in place of Ru at the Σ5 (310)[001] symmetric tilt boundary of RuAl (CsCl type)", "what_changes": "the guest", "about": "These values are gathered from the members' own records, and the series may have further members that aren't given here. A pair of members is compared in the methods that have both. The methods disagree on it if two put it in opposite orders, each by more than any stated margin, and it's otherwise too close to tell if one is within that margin. Signs are counted likewise. A percentage is null where the mean size is within the margin. Agreement between methods doesn't show that they're right.", "quantities": [{"quantity": "segregation energy, in eV: the guest's lowest form at the boundary less its lowest in the bulk, so negative where it's bound", "methods_and_checks": [{"for": ["Mg in place of Ru", "S in place of Ru", "Cl in place of Ru", "Ti in place of Ru", "Ni in place of Ru", "Cu in place of Ru", "Zn in place of Ru", "Mo in place of Ru", "Ag in place of Ru", "Ta in place of Ru", "W in place of Ru"], "about": "r²SCAN relaxations, from a learned potential's search, with the other methods as single points on those structures, scaled to their own lattices. They're at 0 K, with one guest in a small periodic cell. A guest is kept to its named sort of site, in the bulk too, though it may prefer another. In our tests on 6 cases in conducting compounds, twice the area moved the lowest segregation energy by 0.03 eV on average (3% of the mean size, and at most 0.05 eV), and the change in the work of separation by 0.02 eV on average (2% of the mean size, and at most 0.03 eV). Harder searches on other potentials found a form over 0.05 eV lower, in the bulk or at the boundary, in 1 of 20 random cases, and on the faces in 1 of 20. The wider cells were of NiAl, RuAl and TiN, the searches were in those, ZrN and TaN, and neither had a silicide or an antisite. Too few measurements could be compared to pass or fail our segregation energies in conducting compounds. Against the only one, a loosely measured free energy in NiAl, r²SCAN bound the guest too strongly, by 438% of the measured size."}, {"for": ["Al in place of Ru", "Si in place of Ru", "P in place of Ru", "Sn in place of Ru"], "about": "r²SCAN relaxations, from a learned potential's search, with the other methods as single points on those structures, scaled to their own lattices. They're at 0 K, with one guest in a small periodic cell. A guest is kept to its named sort of site, in the bulk too, though it may prefer another. In our tests on 6 cases in conducting compounds, twice the area moved the lowest segregation energy by 0.03 eV on average (3% of the mean size, and at most 0.05 eV), and the change in the work of separation by 0.02 eV on average (2% of the mean size, and at most 0.03 eV). Harder searches on other potentials found a form over 0.05 eV lower, in the bulk or at the boundary, in 1 of 20 random cases, and on the faces in 1 of 20. The wider cells were of NiAl, RuAl and TiN, the searches were in those, ZrN and TaN, and neither had a silicide or an antisite. The perfect crystal's energy, from which a segregation energy counts, is corrected to a cell of 432 sites, by r²SCAN's change there, in every method. Too few measurements could be compared to pass or fail our segregation energies in conducting compounds. Against the only one, a loosely measured free energy in NiAl, r²SCAN bound the guest too strongly, by 438% of the measured size."}, {"for": ["Mn in place of Ru", "Co in place of Ru"], "about": "r²SCAN relaxations, from a learned potential's search, with the other methods as single points on those structures, scaled to their own lattices. They're at 0 K, with one guest in a small periodic cell. A guest is kept to its named sort of site, in the bulk too, though it may prefer another. In our tests on 6 cases in conducting compounds, twice the area moved the lowest segregation energy by 0.03 eV on average (3% of the mean size, and at most 0.05 eV), and the change in the work of separation by 0.02 eV on average (2% of the mean size, and at most 0.03 eV). Harder searches on other potentials found a form over 0.05 eV lower, in the bulk or at the boundary, in 1 of 20 random cases, and on the faces in 1 of 20. The wider cells were of NiAl, RuAl and TiN, the searches were in those, ZrN and TaN, and neither had a silicide or an antisite. Too few measurements could be compared to pass or fail our segregation energies in conducting compounds. Against the only one, a loosely measured free energy in NiAl, r²SCAN bound the guest too strongly, by 438% of the measured size."}], "members": [{"member": "Mg in place of Ru", "r²SCAN": -1.07, "PBEsol": -1.16, "RPBE": -1.07}, {"member": "Al in place of Ru", "r²SCAN": -0.97, "PBEsol": -1.07, "RPBE": -0.98}, {"member": "Si in place of Ru", "r²SCAN": -1.55, "PBEsol": -1.55, "RPBE": -1.52}, {"member": "P in place of Ru", "r²SCAN": -2.29, "PBEsol": -2.23, "RPBE": -2.17}, {"member": "S in place of Ru", "r²SCAN": -2.53, "PBEsol": -2.45, "RPBE": -2.29}, {"member": "Cl in place of Ru", "r²SCAN": -1.83, "PBEsol": -1.78, "RPBE": -1.58}, {"member": "Ti in place of Ru", "r²SCAN": -1.5, "PBEsol": -1.55, "RPBE": -1.42}, {"member": "Mn in place of Ru", "r²SCAN": -0.4, "PBEsol": -0.31, "RPBE": -0.34}, {"member": "Co in place of Ru", "r²SCAN": -0.14}, {"member": "Ni in place of Ru", "r²SCAN": 0.22, "PBEsol": 0.15, "RPBE": 0.15}, {"member": "Cu in place of Ru", "r²SCAN": 0.04, "PBEsol": 0.0, "RPBE": -0.05}, {"member": "Zn in place of Ru", "r²SCAN": -0.52, "PBEsol": -0.59, "RPBE": -0.59}, {"member": "Mo in place of Ru", "r²SCAN": -1.17, "PBEsol": -1.24, "RPBE": -1.13}, {"member": "Ag in place of Ru", "r²SCAN": -0.02, "PBEsol": -0.02, "RPBE": -0.12}, {"member": "Sn in place of Ru", "r²SCAN": -0.87, "PBEsol": -0.97, "RPBE": -0.94}, {"member": "Ta in place of Ru", "r²SCAN": -1.32, "PBEsol": -1.44, "RPBE": -1.31}, {"member": "W in place of Ru", "r²SCAN": -1.18, "PBEsol": -1.29, "RPBE": -1.17}], "agreement": {"margin": 0.05, "PBEsol against r²SCAN": {"on_each_member's_sign": {"agree": 14, "disagree": 0, "too_close_to_tell": 2}, "on_each_pair's_order": {"agree": 117, "disagree": 0, "too_close_to_tell": 3}, "mean_difference": -0.0338, "mean_absolute_difference_as_percent_of_the_mean_size": 6.3, "mean_absolute_difference_in_changes_between_members_as_percent_of_their_mean_size": 8.8}, "RPBE against r²SCAN": {"on_each_member's_sign": {"agree": 14, "disagree": 0, "too_close_to_tell": 2}, "on_each_pair's_order": {"agree": 117, "disagree": 0, "too_close_to_tell": 3}, "mean_difference": 0.0269, "mean_absolute_difference_as_percent_of_the_mean_size": 7.2, "mean_absolute_difference_in_changes_between_members_as_percent_of_their_mean_size": 12.7}}}, {"quantity": "change in the ideal work of separation, in eV for each guest, when the boundary is parted into two free faces, with the guest in its lowest form on or just under either face", "methods_and_checks": [{"for": ["Mg in place of Ru", "Al in place of Ru", "Si in place of Ru", "P in place of Ru", "S in place of Ru", "Cl in place of Ru", "Ti in place of Ru", "Cu in place of Ru", "Zn in place of Ru", "Mo in place of Ru", "Ag in place of Ru", "Sn in place of Ru", "Ta in place of Ru", "W in place of Ru"], "about": "r²SCAN relaxations, from a learned potential's search, with the other methods as single points on those structures, scaled to their own lattices. They're at 0 K, with one guest in a small periodic cell. A guest is kept to its named sort of site, in the bulk too, though it may prefer another. In our tests on 6 cases in conducting compounds, twice the area moved the lowest segregation energy by 0.03 eV on average (3% of the mean size, and at most 0.05 eV), and the change in the work of separation by 0.02 eV on average (2% of the mean size, and at most 0.03 eV). Harder searches on other potentials found a form over 0.05 eV lower, in the bulk or at the boundary, in 1 of 20 random cases, and on the faces in 1 of 20. The wider cells were of NiAl, RuAl and TiN, the searches were in those, ZrN and TaN, and neither had a silicide or an antisite. Too few measurements could be compared to pass or fail our changes to cohesion in conducting compounds. r²SCAN had the right sign for 0 of 2 guests that mechanical tests find to strengthen NiAl's boundaries, or for 2 of 2 with the guest left where the cut finds it. No other compound was checked."}, {"for": ["Mn in place of Ru", "Co in place of Ru"], "about": "r²SCAN relaxations, from a learned potential's search, with the other methods as single points on those structures, scaled to their own lattices. They're at 0 K, with one guest in a small periodic cell. A guest is kept to its named sort of site, in the bulk too, though it may prefer another. In our tests on 6 cases in conducting compounds, twice the area moved the lowest segregation energy by 0.03 eV on average (3% of the mean size, and at most 0.05 eV), and the change in the work of separation by 0.02 eV on average (2% of the mean size, and at most 0.03 eV). Harder searches on other potentials found a form over 0.05 eV lower, in the bulk or at the boundary, in 1 of 20 random cases, and on the faces in 1 of 20. The wider cells were of NiAl, RuAl and TiN, the searches were in those, ZrN and TaN, and neither had a silicide or an antisite. Too few measurements could be compared to pass or fail our changes to cohesion in conducting compounds. r²SCAN had the right sign for 0 of 2 guests that mechanical tests find to strengthen NiAl's boundaries, or for 2 of 2 with the guest left where the cut finds it. No other compound was checked."}], "members": [{"member": "Mg in place of Ru", "note": "In r²SCAN, PBEsol and RPBE, on the faces, the cell without the guest is magnetic, and the guest can change its moments.", "r²SCAN": -1.34, "PBEsol": -1.36, "RPBE": -1.12}, {"member": "Al in place of Ru", "note": "In r²SCAN, PBEsol and RPBE, on the faces, the cell without the guest is magnetic, and the guest can change its moments.", "r²SCAN": -1.2, "PBEsol": -1.12, "RPBE": -0.97}, {"member": "Si in place of Ru", "note": "In r²SCAN, PBEsol and RPBE, on the faces, the cell without the guest is magnetic, and the guest can change its moments.", "r²SCAN": -1.49, "PBEsol": -1.37, "RPBE": -1.24}, {"member": "P in place of Ru", "note": "In r²SCAN, PBEsol and RPBE, on the faces, the cell without the guest is magnetic, and the guest can change its moments.", "r²SCAN": -1.74, "PBEsol": -1.64, "RPBE": -1.54}, {"member": "S in place of Ru", "note": "In r²SCAN, PBEsol and RPBE, on the faces, the cell without the guest is magnetic, and the guest can change its moments.", "r²SCAN": -2.01, "PBEsol": -1.87, "RPBE": -1.84}, {"member": "Cl in place of Ru", "note": "In r²SCAN, PBEsol and RPBE, on the faces, the cell without the guest is magnetic, and the guest can change its moments.", "r²SCAN": -3.71, "PBEsol": -3.21, "RPBE": -3.52}, {"member": "Ti in place of Ru", "note": "In r²SCAN, PBEsol and RPBE, on the faces, the cell without the guest is magnetic, and the guest can change its moments.", "r²SCAN": -0.61, "PBEsol": -0.63, "RPBE": -0.51}, {"member": "Mn in place of Ru", "note": "In r²SCAN, PBEsol and RPBE, on the faces, the cell without the guest is magnetic, which may be an artefact.", "r²SCAN": -1.02, "PBEsol": -0.8, "RPBE": -0.8}, {"member": "Co in place of Ru", "r²SCAN": -0.61}, {"member": "Cu in place of Ru", "note": "In r²SCAN, PBEsol and RPBE, on the faces, the cell without the guest is magnetic, and the guest can change its moments.", "r²SCAN": -0.7, "PBEsol": -0.71, "RPBE": -0.66}, {"member": "Zn in place of Ru", "note": "In r²SCAN, PBEsol and RPBE, on the faces, the cell without the guest is magnetic, and the guest can change its moments.", "r²SCAN": -1.21, "PBEsol": -1.14, "RPBE": -1.08}, {"member": "Mo in place of Ru", "note": "In r²SCAN, PBEsol and RPBE, on the faces, the cell without the guest is magnetic, and the guest can change its moments.", "r²SCAN": -0.26, "PBEsol": -0.26, "RPBE": -0.19}, {"member": "Ag in place of Ru", "note": "In r²SCAN, PBEsol and RPBE, on the faces, the cell without the guest is magnetic, and the guest can change its moments.", "r²SCAN": -1.11, "PBEsol": -1.03, "RPBE": -1.08}, {"member": "Sn in place of Ru", "note": "In r²SCAN, PBEsol and RPBE, on the faces, the cell without the guest is magnetic, and the guest can change its moments.", "r²SCAN": -2.59, "PBEsol": -2.57, "RPBE": -2.42}, {"member": "Ta in place of Ru", "note": "In r²SCAN, PBEsol and RPBE, on the faces, the cell without the guest is magnetic, and the guest can change its moments.", "r²SCAN": -0.39, "PBEsol": -0.45, "RPBE": -0.33}, {"member": "W in place of Ru", "note": "In r²SCAN, PBEsol and RPBE, on the faces, the cell without the guest is magnetic, and the guest can change its moments.", "r²SCAN": -0.15, "PBEsol": -0.15, "RPBE": -0.08}], "agreement": {"margin": 0.05, "PBEsol against r²SCAN": {"on_each_member's_sign": {"agree": 15, "disagree": 0}, "on_each_pair's_order": {"agree": 103, "disagree": 0, "too_close_to_tell": 2}, "mean_difference": 0.0813, "mean_absolute_difference_as_percent_of_the_mean_size": 7.4, "mean_absolute_difference_in_changes_between_members_as_percent_of_their_mean_size": 13.2}, "RPBE against r²SCAN": {"on_each_member's_sign": {"agree": 15, "disagree": 0}, "on_each_pair's_order": {"agree": 100, "disagree": 1, "too_close_to_tell": 4}, "mean_difference": 0.143, "mean_absolute_difference_as_percent_of_the_mean_size": 11.0, "mean_absolute_difference_in_changes_between_members_as_percent_of_their_mean_size": 8.6}}}]}